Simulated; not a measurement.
{"film": "amorphous In–Ga–Zn oxide (In:Ga:Zn = 2:1:3)", "defect": "one added H", "method": "Plane-wave PAW DFT in VASP 6.6.1, with the potentials In_d, Ga_d_GW, Zn, O and H, at 450 eV, in a periodic amorphous cell of about 72 metal atoms, made self-consistent at the one k-point (¼, ¼, ¼). Each run begins with a rough one in PBEsol, which in a charged cell gives a BRMIX warning, as it starts from neutral atoms. Every run is a single point at a structure that r²SCAN relaxed in our DFT code, in a cell that a learned potential had quenched. A defect's structure is a minimum from a search about one site. It needn't be the lowest there, nor its charge the stable one. The cell has one defect for about 100 O, and a uniform background cancels any charge. Its O are matched to the perfect film's by the least movement, which also names any vacant site, and a distance from the defect is from the nearest of that site and its H. r²SCAN and LAK are meta-GGAs, and HSE06 is a screened hybrid. A quadrupole coupling, as NMR sees it, is C_Q = eQV_zz/h, where V_zz is the largest principal value in size of the electric field gradient at the nucleus, with the atoms at rest and no spin. η is that tensor's asymmetry, from 0 to 1, and near 1 the sign of C_Q means little. Q is 2.85783 for ²H, −25.58 for ¹⁷O, 772 for ¹¹⁵In, 107 for ⁷¹Ga and 122 for ⁶⁷Zn, in mb (Pyykkö, Mol. Phys. 116, 1328, 2018), the last good to 8%. The cores are frozen, so their polarisation is left out. The atoms described are any H, any hydroxyl's O, the nearest metal to any H on metal and, where electrons are trapped, the nearby metal or pair of metals whose spheres gain most s electrons in r²SCAN. Beside an H, those must also match the metals that hold the electrons in our DFT code. If that leaves no O or no metal, the most changed one is added, which is that within 4 Å whose 1s level the defect moves most, up or down. In, Ga and Zn count as bonded to O within 2.65, 2.35 and 2.5 Å, and to H within 2.45, 2.2 and 2.25, and H to O within 1.3.", "film's_making": "The film is modelled by 7 cubic, periodic and stoichiometric cells of 162 atoms, with no surface and no hydrogen of their own. A learned potential cooled each from a melt, at 10 K/ps from 1,900 to 700 K, at no pressure. 3 more of this film's cells were dropped for beginning to crystallise. r²SCAN relaxed the cells to zero pressure, though a cube keeps a shear stress of about 1 GPa, and aged them: it put a vacancy (neutral, and +2) or a proton at each O, or a hydride beside each metal atom, relaxed, undid that and relaxed again, and kept any form that was over 0.04 eV lower with no O–O or metal–metal bond. A wider search can still find lower ones. A sputtered or ALD film isn't made so, and its structure may differ.", "known_errors": "Against PySCF's r²SCAN with all electrons in 11 small molecules, the gradients at In, Ga and Zn were on average 10 to 12% too small with the usual potentials, and 2 to 4% with semicore ones, which free the next s and p shells. With either they were about 4% too small at O, and 3% too large at H. In four cells of amorphous InGaZnO₄, semicore potentials raised In's by 10%, Ga's by 9% and Zn's by 4%. No value here is corrected for that. In five defects' cells with the usual potentials, a cutoff of 600 eV or four k-points moved an element's in r²SCAN by under 1% on average. No larger cell was tried, and no second code has repeated a film.", "lab_check": "Against seven measured couplings of Zn, Ga and O in crystalline oxides and hydroxides, r²SCAN's median miss was 20%, which misses our bar of 15%, LAK's 20% and HSE06's 18%. r²SCAN's were 20 to 26% too small at three Ga, 43% at the one Zn, and up to 17% too large at three O. With semicore potentials, which we tried afterwards, its median miss was 18%. We found none at In or H, or in a film.", "series": "Quadrupole couplings: added H atoms in amorphous In–Ga–Zn oxide (In:Ga:Zn = 2:1:3)", "cell": {"name": "cell 2, site 155", "atoms_with_no_defect": "In24 Ga12 Zn36 O90", "side_Å": 12.63, "film's_density_g/cm³": 6.06}, "charge": "−1", "hydrogen_is": "H on metal", "atoms_within_4_Å_of_the_defect_or_described_below,_by_their_numbers_in_this_cell,_xyz_in_Å": "H 162: 0.00 0.00 0.00; Zn 60: -0.95 -1.20 0.38; Zn 68: 0.51 1.79 -0.07; O 133: 1.29 1.12 1.66; O 153: -1.27 2.11 -0.75; O 82: -0.02 0.22 -2.62; O 155: -0.73 -2.42 -1.21; Zn 63: -0.42 1.25 2.50; O 151: 0.08 -2.52 1.60; Zn 70: -1.92 0.64 -2.27; O 78: -2.84 -0.73 0.86; In 1: 2.38 0.17 -1.94; Ga 30: 0.03 -1.63 -2.71; O 140: 2.12 2.10 -1.16; O 89: 3.27 -0.63 0.01; O 88: -0.87 -0.39 3.33; In 23: -3.20 1.61 0.43; Ga 27: 0.50 -1.62 3.21; O 80: -2.05 2.15 2.11; O 83: 1.88 -1.81 -2.59; O 115: 0.61 3.58 1.07; In 6: 3.21 0.21 2.01; In 14: 0.45 -3.92 -0.03", "about_this_form": ["This form is a minimum in r²SCAN, but not in HSE06. Relaxing it in HSE06 in our DFT code led to another structure, with a move of 0.6 Å and a formation energy about 0.1 eV lower. All values here, HSE06's included, are at r²SCAN's structure.", "This form came from a search for H on metal, which usually isn't the lowest at this charge: in r²SCAN a hydroxyl beside a metal–metal bond is often lower."], "nuclei": [{"nucleus": "²H of atom 162", "is": "an H on metal", "neighbours_(and_how_many_O_each_metal_has)": "Zn at 1.58 Å (3 O), Zn at 1.86 Å (4 O); nearest O at 2.38 and 2.58 Å", "C_Q_MHz": {"r²SCAN": 0.084, "LAK": 0.086, "HSE06": 0.087}, "η": {"r²SCAN": 0.09, "LAK": 0.09, "HSE06": 0.1}}, {"nucleus": "¹⁷O of atom 115", "is": "the most changed O within 4 Å", "neighbours_(and_how_many_O_each_metal_has)": "Ga at 1.90 Å (5 O), Zn at 2.09 Å (5 O), In at 2.10 Å (5 O), Zn at 2.12 Å (4 O)", "from_the_defect_Å": 3.79, "in_the_perfect_film": "Ga at 1.87 Å (4 O), Zn at 2.07 Å (4 O), Zn at 2.14 Å (5 O), In at 2.15 Å (5 O)", "moved_from_there_Å": 0.14, "in_the_perfect_film_in_r²SCAN": {"C_Q_MHz": 2.19, "η": 0.55}, "C_Q_MHz": {"r²SCAN": 2.31, "LAK": 2.21, "HSE06": 2.48}, "η": {"r²SCAN": 0.29, "LAK": 0.27, "HSE06": 0.35}}, {"nucleus": "⁶⁷Zn of atom 60", "is": "the nearest metal to an H on metal", "neighbours": "O at 2.00, 2.01 and 2.08 Å; H at 1.58 Å; nearest metal Zn at 3.08 Å", "from_the_defect_Å": 1.58, "in_the_perfect_film": "O at 1.93, 1.99, 2.06 and 2.10 Å; nearest metal Zn at 2.97 Å", "moved_from_there_Å": 0.22, "in_the_perfect_film_in_r²SCAN": {"C_Q_MHz": -18.7, "η": 0.94}, "C_Q_MHz": {"r²SCAN": 16.0, "LAK": 16.5, "HSE06": 16.8}, "η": {"r²SCAN": 0.93, "LAK": 0.94, "HSE06": 0.96}}], "other_atoms_within_4_Å": {"columns": "the atom (and its neighbours), its distance from the defect in Å, C_Q in MHz in the perfect film in r²SCAN, the same here in r²SCAN, LAK and HSE06, and η here in r²SCAN", "rows": ["Zn 68 (4 O and 1 H, was 4 O) 1.86 19.7 -17.9 -18.1 -18.5 0.69", "O 133 (InGaZn2, was Zn3) 2.38 -1.90 -2.96 -2.80 -3.12 0.37", "O 153 (InGaZn2) 2.58 -2.19 2.47 2.36 2.52 0.67", "O 82 (In2GaZn) 2.63 2.46 3.05 2.91 3.16 0.30", "O 155 (InGaZn2) 2.80 -2.44 2.71 2.63 -2.81 0.99", "Zn 63 (4 O) 2.83 -12.7 25.4 25.9 25.9 0.47", "O 151 (InGaZn2) 2.99 -4.12 -3.70 -3.47 -3.93 0.79", "Zn 70 (5 O) 3.05 30.4 33.4 34.1 33.7 0.91", "O 78 (InGaZn2) 3.06 -2.92 -2.57 -2.46 -2.66 0.43", "In 1 (6 O) 3.07 -229 -239 -237 -253 0.78", "Ga 30 (4 O) 3.16 -8.1 -6.5 6.6 6.7 0.97", "O 140 (In2Zn2) 3.20 -1.87 -2.38 -2.27 -2.54 0.40", "O 89 (In2Ga) 3.33 5.00 4.91 4.54 5.18 0.41", "O 88 (GaZn3) 3.46 -2.60 -2.55 -2.47 -2.64 0.42", "In 23 (6 O) 3.60 -291 301 301 318 0.94", "Ga 27 (4 O) 3.63 15.5 16.2 16.1 16.7 0.51", "O 80 (InZn3) 3.64 2.22 2.33 2.21 2.43 0.59", "O 83 (In2Ga) 3.68 4.49 4.58 4.27 4.80 0.60", "In 6 (5 O, was 4 O) 3.79 236 140 138 150 0.15", "In 14 (6 O) 3.94 207 196 195 207 0.79"]}, "run_times": ["r²SCAN ground state, with core levels and field gradients, in VASP, 2 runs (162 to 163 atoms): 592 to 1,687 s each on 16 vCPUs (AMD EPYC, Intel Xeon).", "LAK ground state, with core levels and field gradients, in VASP (163 atoms): 833 s on 16 vCPUs (AMD EPYC).", "HSE06 ground state, with core levels and field gradients, in VASP (163 atoms): 2,989 s on 16 vCPUs (AMD EPYC)."]}